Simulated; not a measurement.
{"formula": "AgGaTeSe", "space_group": "Cc", "property": "point defect", "of": {"defect": "N on Te's site"}, "method": {"name": "HSE06 supercell at one k-point, with the atoms held where r²SCAN+rVV10 left them after a search in PBEsol, and corrected for its size", "program": "VASP 6.6.1, with our DFT code for the band gap and the permittivities, and pydefect 0.10.1 for the correction", "known_error": "Only two deep acceptors' levels were checked, which were 0.06 and 0.13 eV deeper than measured."}, "notes": ["Charges from +1 to −1 were calculated, in a supercell of 48 atoms whose images lie 11.2 Å apart. There, at one mean-value k-point, away from Γ, VASP relaxed eight defect structures with PBEsol, and then, with r²SCAN+rVV10, the best at each charge that the defect held. A relaxation stops, often at its first step in the second functional, once it is predicted to gain under 4 meV more in the first or 8 meV in the second, and that gain is counted. One that runs out of steps may have up to 50 meV left. The size correction (after Kumagai and Oba) uses a static permittivity of 11.2 to 11.7 by axis.", "Only the nearest neighbours are listed, so longer bonds may be left out.", "A shallow level's depth isn't the hybrid's own, since the model takes its mass and permittivity from the study in r²SCAN.", "The remaining notes are on the crystal's structure and ground state.", "r²SCAN+rVV10 puts Cu's and Ag's filled d levels too high, so such a compound's gap is typically 0.6 to 1.1 eV too narrow, and can close."], "caution": "Some of these results are doubtful; see the notes after them.", "structure": {"cell": {"a": 8.706, "b": 8.704, "c": 7.113, "beta": 126.12}, "sites": [["Ag", "4a", 0, 0.135, 0], ["Ga", "4a", 0.0229, 0.3848, 0.4991], ["Te", "4a", 0.152, 0.1351, 0.7505], ["Se", "4a", 0.1268, 0.3899, 0.2485]], "relaxed_in": "r²SCAN+rVV10", "starting_structure": "a calculated one from the Open Quantum Materials Database"}, "values": {"host_band_gap_eV": 1.29, "stable_charges": [0, -1], "transition_levels": [{"charges": "0/-1", "above_valence_band_eV": 0.03, "below_conduction_band_eV": 1.26, "kind": "shallow acceptor"}]}, "ground_state": {"method": "r²SCAN+rVV10", "program": "our DFT code", "energy_above_hull_meV_per_atom": 12, "magnetic_order": "none"}, "notes_on_the_results": {"notes": ["VASP then ran HSE06 on two of the defect's structures and on the perfect cell, with the atoms held. Those are the states that were stable in r²SCAN or might become so, and the hybrid hasn't tested any other charge. The valence-band top is the perfect cell's highest level, moved by r²SCAN's step from its k-point to the true top, and the gap of 1.3 eV is HSE06's by our DFT code. These values leave out spin–orbit coupling, which narrows the ground state's gap by 0.09 eV.", "As the Fermi level rises through the gap, the defect's charge goes from 0 to −1. (0/−1) is shallow: no deeper state of its hole was found, and a hydrogen-like model with a calculated band mass of 0.32 free-electron masses binds it by roughly 0.033 eV. No positive state was found to be stable in the gap.", "Counting from the valence-band top, the study from r²SCAN+rVV10's energies, in the same gap, has (0/−1) shallow, about 0.033 eV from the valence-band top by a hydrogen-like model.", "At a charge of −1, it has 2 Ga at 1.90 Å and 2 Ag at 2.27 Å, where Te had 2 Ga at 2.61 Å and 2 Ag at 2.77 Å, and lies 0.4 Å off the site, and 2 Ag atoms have moved 0.8 Å towards the defect's site.", "In HSE06 some of the charge is in a band at a charge of 0, so that state is left out.", "These further numbers aren't settled. A state at a charge of 0 isn't counted, since some of the charge is in a band. If it is counted, then by HSE06's own states, at 0 and −1, (0/−1) lies 0.10 eV inside the valence band. The energy of so spread a hole depends on the cell. At its one k-point, the perfect crystal's highest filled level lies 0.30 eV below the valence-band top, and the hole gains up to 0.10 eV by exchange with itself."]}, "run_times": {"this_property": ["Our DFT code, r²SCAN single point, 2 runs (8 atoms): 15 s (48 k-points) and 31 s (180 k-points) on 4 vCPUs (AMD EPYC).", "Our DFT code, r²SCAN single point with band energies (8 atoms, 5×5×5 k-mesh, bands at 171 k-points): 18 s on 16 vCPUs (AMD EPYC).", "Our DFT code, r²SCAN single point with band energies, 2 runs (8 atoms): 15 s (80 k-points, bands at 4 k-points) and 20 s (5×5×5 k-mesh, bands at 5 k-points) on 4 vCPUs (AMD EPYC).", "Our DFT code, HSE06 single point with band energies (8 atoms, 75 k-points, bands at 1 k-point): 1.8 min on 16 vCPUs (AMD EPYC).", "Our DFT code, HSE06 single point (8 atoms, 75 k-points): 94 s on 16 vCPUs (AMD EPYC).", "Our DFT code, r²SCAN DFPT Γ-point phonons, permittivity and Born charges with their ground state (8 atoms, 5×5×5 k-mesh, 294-point k-mesh for the density and further k-points of its own for the field's response): 3.2 min on 16 vCPUs (AMD EPYC).", "pydefect, finite-size charge corrections, 8 runs: 2 s each on 4 vCPUs (AMD EPYC), summing to 16 s.", "Its runs, timed or not, include those on the perfect crystal, and the semilocal search for the defect's structures."]}}